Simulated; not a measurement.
{"step": "MoH2Cp2* → MoHCp2* + H*", "covered_by": "CO*, 11 in the cell, or 6.6 a nm²", "abbreviations": {"Cp": "cyclopentadienyl, C5H5"}, "face": "Mo(321)", "about": "Part of a network of reactions for the thermal atomic layer deposition of Mo on itself. The slab was cut from the crystal at rev-vdW-DF2's lattice (a = 3.149 Å), and is 8.2 Å thick, with its lowest 45% of atoms held. It has narrow (110) terraces, between close-packed steps. In rev-vdW-DF2's tests of this slab with Cl, CO and an adatom, a finer k-mesh than the energies' moved an energy of adsorption by up to 0.02 eV (0.9%), a wider cell (where the site was the same) by 0.010 eV (0.5%), and more held layers by 0.007 eV (0.4%), where the percentages are of those energies' mean size.", "method": "Plane-wave PAW DFT in our DFT code. rev-vdW-DF2 made the structures and vibrations, from starts that learned potentials proposed, and r²SCAN+rVV10, optB88-vdW and RPBE are single points on those structures. optB88-vdW is close kin to rev-vdW-DF2, so their agreement shows little. RPBE has no dispersion, so it binds large fragments too weakly, to the slab and to each other. A star marks what is adsorbed. Energies are electronic, with no zero-point energy unless they say so. PET-MAD ran with D3 dispersion. The slab is Mo99, with its lowest 45 atoms held, in a cell of 1.67 nm² by 25 Å, with a dipole correction. Its k-mesh is 2×2 shifted for structures and 2×2 shifted for energies, which are extrapolated from a Gaussian smearing of 0.2 eV. Each energy had a search for lower electronic states. rev-vdW-DF2's also tested for a magnet, and the other methods have spin only where it found one. In a bond or a structure the slab's atoms are marked (s) and the layer's (l), and z is from the slab's highest atom under the layer alone. Atoms count as bonded within 1.22 times the sum of their covalent radii plus 0.1 Å, and hollows of different stacking aren't told apart. Wavenumbers are with the slab held still, so by the reduced mass the stretch of a bond to one of its atoms is too low, by up to about half where that atom is much the lighter. The layer is held still too, so the stretch of a heavy atom's bond to one of its light atoms can be several times too low. The layer's copies are spectators, and whatever the equation names is added to them. Every structure has that same count, which stay whole on the slab but are arranged anew, and its energy is taken against the layer alone, as its own search arranged it, which needn't be the lowest way. What is added can squeeze the spectators into the rest of a small cell, which can cost more than on a wide face at this coverage. Only a metal atom that is added, bare or in a complex, may bond to spectators, and not if one of its ligands is their like. Any other bond to one counts as another species, and so as another step. Whether such a layer would form, or last at a process's temperature, isn't tested here. Each reactant and product is at its lowest found, in a cell of its own with the whole layer. But MoH2Cp2* was sought by landing the free molecule, so a lower form may lie behind a barrier. A path may pass through such a form, and the values still count from the given one.", "the_layer_alone_in_rev-vdW-DF2": {"copies_by_their_bonds": {"C to 4 Mo; O to 1 Mo": 5, "C to 3 Mo; O to 2 Mo": 4, "C to 2 Mo; O to 1 Mo": 1, "C to 3 Mo; O to 1 Mo": 1}}, "search": "The learned potential PET-MAD began 18 scans and 40 guesses with the bonds half made, tried tops in 96 further arrangements of the spectators, and refined the lowest. DFT tried 3 of its lowest paths, and a lower one may exist. Moves between sites, of the spectators too, are taken to be faster than the step.", "known_errors": ["Against 15 barriers of small molecules on Ru, Rh, Ir and NiAl, derived from measurements (three are those of functionals that match molecular beams, one of them RPBE), the mean absolute error was 0.41 eV (46% of the mean size) in rev-vdW-DF2, 0.50 (55%) in r²SCAN+rVV10, 0.35 (39%) in optB88-vdW and 0.16 (18%) in RPBE. On average rev-vdW-DF2 put the 7 from the gas 0.56 eV (77%) too low, the 5 splittings on the surface 0.29 eV (31%) too low and the 3 recombinations 0.28 eV (22%) too high. In rev-vdW-DF2, 29 differences between them of over 0.2 eV (0.87 on average) were 58% off, and 86% had the right sign. So rev-vdW-DF2 missed our pass mark (0.2 eV and 25%, with differences under 50% off and 85% right in sign). RPBE met it. Trends between faces are barely tested. No measured case had a halogen, a precursor or a large ligand, or was on Mo or a silicide.", "In all 26 whole reactions that were checked against tabulated enthalpies (of metal halides, carbonyls and RuO₄), all four methods put the way from the gaseous precursor to the film too far uphill, by a mean 1.6 to 1.9 eV a molecule (47% to 57% of the mean size). Their spread doesn't show this error, and how it's shared among the steps is unknown.", "That check is of clean faces. Among spectators only two values were checked, water's binding among O on Ru and CO's barrier to burning among O on Rh (with 0.44 of a layer, against the measured 0.5), and the mean absolute error was 0.18 eV (20% of the mean size) in rev-vdW-DF2, 0.33 (37%) in r²SCAN+rVV10, 0.18 (21%) in optB88-vdW and 0.27 (30%) in RPBE. These are too few for a pass.", "A lower arrangement may exist. A fragment that is no step's reactant has seldom had such a start.", "Of 161 random states and tops on covered faces, a search twice as long from another seed found one lower by over 0.1 eV for 29 (18%), by 1.12 eV at most, and only a higher one for 25. It found one for 1 of the 2 that had none.", "In 14 random cases with no spin in the narrower cells, VASP's r²SCAN+rVV10 gave the saddles' heights over their two ends within 0.008 eV of this program's on average (1.0% of their mean size), and 0.04 eV at worst."], "outcome": "The top is a saddle that was converged on DFT's forces, with a negative curvature along its mode. DFT relaxations from its two sides gave the structures before and after it. Those could stop at 0.05 eV/Å, so either may be a shelf and no true minimum.", "top_above_the_reactants_eV": {"covered": {"rev-vdW-DF2": 0.38, "r²SCAN+rVV10": 0.39, "optB88-vdW": 0.58, "RPBE": 0.92, "range": "0.54 eV, 95% of their mean size (0.20 eV without RPBE)"}, "clean": {"rev-vdW-DF2": 0.08, "r²SCAN+rVV10": 0.06, "optB88-vdW": 0.16, "RPBE": 0.1}}, "top_above_the_free_molecule_eV": {"covered": {"rev-vdW-DF2": -3.17, "r²SCAN+rVV10": -3.31, "optB88-vdW": -2.92, "RPBE": -0.11, "range": "3.20 eV, 135% of their mean size (0.39 eV without RPBE)", "signs": "agree"}, "clean": {"rev-vdW-DF2": -4.48, "r²SCAN+rVV10": -5.0, "optB88-vdW": -4.15, "RPBE": -2.1}}, "rise_of_the_top_from_the_clean_face_eV": {"rev-vdW-DF2": 1.3, "r²SCAN+rVV10": 1.7, "optB88-vdW": 1.23, "RPBE": 1.98, "range": "0.75 eV, 48% of their mean size (0.47 eV without RPBE)", "signs": "agree"}, "entrance": "PET-MAD pressed the molecule through the layer onto the slab and lifted it off in several ways, and DFT relaxed only the highest point of the lowest one or two, with the height of its centre held and springs that keep its bonds from stretching far, which can raise it. A point whose layer then moved by over 0.8 Å is passed over, so the easiest way in may be lower. It lay 3.8 Å from the slab, and at -0.59 eV against the free molecule in rev-vdW-DF2. So no clear barrier over the gas was seen, but the potential may hide one further in.", "rates": {"about": "By transition-state theory, at kT/h over the highest in free energy of the top and the two sides, with no tunnelling, diffusion or count of equivalent paths. Where two fragments meet, a constant is per site, and is to be multiplied by both coverages. The adsorbate's atoms vibrate harmonically on a rigid slab, with imaginary modes and those under 50 cm⁻¹ raised to that, which understates the entropy of what is loosely bound. They leave out the layer's own vibrations and the entropy of its arrangements. The products apart have no energy here, so no rise to them is counted.", "°C": [200, 300, 400], "forward": {"rev-vdW-DF2_zero_point_change_to_the_top_eV": -0.03, "rev-vdW-DF2_prefactor_over_the_top_at_300_°C_per_s": "1.1e+13", "log10_rate_constant_per_s": {"rev-vdW-DF2": [9.3, 10.0, 10.5], "r²SCAN+rVV10": [9.2, 9.9, 10.4], "optB88-vdW": [7.2, 8.3, 9.0], "RPBE": [3.6, 5.3, 6.5], "range": [5.7, 4.7, 4.0], "range_without_RPBE": [2.1, 1.7, 1.5]}}, "from_the_gas": {"about": "Of an ideal gas that is trapped at every collision, and then either leaves or takes this step, on 15 sites a nm². It assumes a free way to where the path begins, which may be a ready hole in the layer, so the real chance may be orders of magnitude lower.", "collisions_per_site_and_s_at_10_Pa": [5300.0, 4900.0, 4500.0], "log10_chance_per_collision_if_the_way_in_is_free": {"rev-vdW-DF2": [0.0, 0.0, 0.0], "r²SCAN+rVV10": [0.0, 0.0, 0.0], "optB88-vdW": [0.0, 0.0, 0.0], "RPBE": [-3.1, -3.4, -3.7], "range": [3.1, 3.4, 3.7], "range_without_RPBE": [0.0, 0.0, 0.0]}}}, "in_rev-vdW-DF2": {"apart": {"MoH2Cp2*": "Mo to 6 Mo; C to 1 Mo (×4); C to 3 Mo; C to 2 Mo; H to 1 Mo; H to 2 Mo (×2)"}, "along_the_path": {"before": {"eV_against_the_top_on_the_structures_mesh": -0.27, "parting_Mo1–H22_Å": 1.91, "bonded": "Mo to 6 Mo; C to 1 Mo (×4); C to 3 Mo; C to 2 Mo; H to 1 Mo; H to 2 Mo (×2)"}, "top": {"eV_against_the_top_on_the_structures_mesh": 0.0, "parting_Mo1–H22_Å": 3.09, "bonded": "Mo to 6 Mo; C to 1 Mo (×4); C to 3 Mo; C to 2 Mo; H to 1 Mo; H to 2 Mo (×2)"}, "after": {"eV_against_the_top_on_the_structures_mesh": -0.25, "parting_Mo1–H22_Å": 3.73, "bonded": "Mo to 6 Mo; C to 1 Mo (×4); C to 3 Mo; C to 2 Mo; H to 3 Mo; H to 2 Mo"}}, "at_the_top": {"bonds_to_the_slab_Å": {"Mo1–Mo(s)": [2.65, 2.81, 2.95, 3.11, 3.26, 3.27], "C2–Mo(s)": [2.17], "C4–Mo(s)": [2.48, 2.5, 2.59], "C6–Mo(s)": [2.16], "C8–Mo(s)": [2.47], "C10–Mo(s)": [2.58, 2.65], "C20–Mo(s)": [2.47], "H21–Mo(s)": [2.17], "H22–Mo(s)": [1.88, 1.91], "H23–Mo(s)": [1.97, 2.02]}, "own_bonds_Å": {"C2–C4": 1.47, "Mo1–C6": 2.35, "C4–C6": 1.51, "Mo1–H7": 2.03, "C6–C8": 1.48, "C2–C10": 1.45, "C8–C10": 1.42, "Mo1–C12": 2.37, "Mo1–C14": 2.38, "C12–C14": 1.41, "Mo1–C16": 2.35, "C14–C16": 1.44, "Mo1–C18": 2.33, "C16–C18": 1.43, "Mo1–C20": 2.33, "C12–C20": 1.44, "C18–C20": 1.45, "Mo1–H23": 1.84}, "bader_charge_e": -1.13, "bader_charges_e": {"Mo1": 0.76, "C2": -0.19, "C4": -0.3, "C6": -0.38, "C8": -0.19, "C10": -0.13, "C12": -0.09, "C14": -0.1, "C16": -0.13, "C18": -0.17, "C20": -0.25}, "work_function_eV": {"the_layer_alone": 5.54, "with_it": 4.78}, "wavenumbers_cm-1": "572i 72 97 106 125 135 154 170 196 217 232 290 294 303 321 358 529 556 568 599 624 705 723 757 768 787 792 806 817 821 842 870 879 884 905 924 957 959 994 1007 1011 1036 1049 1050 1057 1079 1090 1128 1197 1212 1266 1270 1289 1309 1324 1340 1362 1372 1413 2578 2800 2882 3079 3088 3109 3132 3132 3144 3163", "to_the_nearest_spectators_Å": ["H9–O(l) 2.25", "H3–O(l) 2.40", "H13–O(l) 2.58"], "structure_Å": "Mo1 0.00 0.00 0.90; C2 0.42 4.61 1.89; H3 0.95 5.35 2.48; C4 1.04 3.50 1.17; H5 2.12 3.31 1.30; C6 0.11 2.31 1.30; H7 0.65 1.58 1.99; C8 -1.18 2.90 1.75; H9 -2.04 2.31 2.06; C10 -0.97 4.25 2.11; H11 -1.68 4.88 2.64; C12 -1.48 -0.92 2.51; H13 -2.56 -0.87 2.42; C14 -0.64 -0.01 3.19; H15 -0.98 0.90 3.69; C16 0.72 -0.45 3.09; H17 1.59 0.02 3.54; C18 0.74 -1.67 2.36; H19 1.57 -2.37 2.29; C20 -0.63 -1.96 1.99; H21 -1.06 -2.96 1.74; H22 2.83 0.83 -0.01; H23 -1.50 -0.40 -0.08; Mo(s) 1.90 0.77 -1.65; Mo(s) -0.46 -0.62 -1.81; Mo(s) -0.12 2.37 -0.85; Mo(s) -2.41 1.06 -1.02; Mo(s) -0.30 -2.85 -0.30; Mo(s) 1.92 -1.46 -0.18; Mo(s) 0.01 5.40 -0.08; Mo(s) 2.16 3.82 -1.01; Mo(s) -2.27 4.10 -0.11; Mo(s) 4.42 -0.21 -0.21; O(l) -4.07 1.39 1.68; O(l) 3.21 5.90 1.87; O(l) -3.72 -2.73 1.05"}}, "doubts": ["Some of these results are doubtful; see the notes after them."], "notes_on_the_results": {"doubts": ["MoH2Cp2* has a ring that lies on the surface, and holds its Mo by only one carbon, so it's well on the way to splitting.", "MoH2Cp2* on the clean face has a ring that lies on the slab, and holds its Mo by only one carbon, so it's well on the way to splitting.", "On PET-MAD 18 of 112 starts of MoH2Cp2* on the clean face broke up, so it may split as it lands. Its state is only the lowest that stayed whole."]}, "run_times": ["a search for a fragment's layers with the learned potential PET-MAD (161 atoms): 7,889 s on 16 vCPUs (Intel Xeon).", "anneals by molecular dynamics, and relaxations with a learned potential, and not DFT (121 atoms): 131 s on one shared H100.", "relaxations with a learned potential, and not DFT (121 atoms): 2 s on one shared H100.", "rev-vdW-DF2 relaxation of a slab in our DFT code, 4 runs (121 atoms): 196 to 628 s each on 16 vCPUs (AMD EPYC, Intel Xeon).", "rev-vdW-DF2 single point on a slab in our DFT code, with a search for lower electronic states, 3 runs (121 to 144 atoms): 66 to 880 s each on 16 vCPUs (AMD EPYC, Intel Xeon).", "a search for a fragment's poses with the learned potential PET-MAD (122 atoms): 1,407 s on 16 vCPUs (AMD EPYC).", "a search for a step's saddles with the learned potential PET-MAD, 2 runs (122 to 144 atoms): 1,307 to 2,200 s each on 16 vCPUs (Intel Xeon).", "a search for a fragment's poses among spectators with the learned potential PET-MAD (144 atoms): 1,482 s on 16 vCPUs (AMD EPYC).", "rev-vdW-DF2 search for a saddle and its ends in our DFT code, with the learned potential PET-MAD choosing the steps (144 atoms): 4,141 s on 16 vCPUs (Intel Xeon).", "r²SCAN+rVV10 single point on a slab in our DFT code, with a search for lower electronic states, 2 runs (121 to 144 atoms): 270 to 462 s each on 16 vCPUs (AMD EPYC, Intel Xeon).", "optB88-vdW single point on a slab in our DFT code, with a search for lower electronic states, 2 runs (121 to 144 atoms): 76 to 111 s each on 16 vCPUs (AMD EPYC, Intel Xeon).", "RPBE single point on a slab in our DFT code, with a search for lower electronic states, 2 runs (121 to 144 atoms): 57 to 213 s each on 16 vCPUs (AMD EPYC, Intel Xeon).", "rev-vdW-DF2 force constants of an adsorbate by finite differences in our DFT code, 4 runs (144 atoms): 1,712 to 3,901 s each on 16 vCPUs (AMD EPYC, Intel Xeon)."]}